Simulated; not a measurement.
{"formula": "Ba2PuO3N", "space_group": "Immm", "property": "electric field gradients and quadrupole couplings", "method": {"name": "r²SCAN", "program": "dft", "known_error": "In our tests on 74 crystals, none a known magnet or with a U, 83 quadrupole couplings lay typically 10% from the measured ones, but small ones can be far off, and in four salts with nearly degenerate d orbitals Fe's Mössbauer splittings were mostly 1.6 to 3 times too large."}, "notes": ["The gradients are for atoms at rest. Vzz is the tensor's principal value of largest size. A coupling is the size of eQVzz/h, for the isotope's tabulated quadrupole moment Q (Stone, IAEA, INDC(NDS)-0833, 2021). A site's number counts its element's sites in the structure's order.", "Spin–orbit coupling is left out, which can move the gradients at and beside Pu. In our tests it moved some heavy elements' by next to nothing, and Bi's in Bi₂Se₃ by over half.", "The gradients are those of the magnetic state, whose order, uneven filling of the orbitals or slight distortion can give a site a gradient or an asymmetry that the structure's symmetry forbids. Where it makes a site's atoms differ, the largest is given. An NQR line leaves out the hyperfine field of that order, which would split it.", "The remaining notes are on the crystal's structure and ground state.", "A partly filled 5f shell has several states in r²SCAN, and a calculation can end in one that is up to 0.1 eV per atom above the lowest, with another gap and another ranking of the magnetic orders.", "r²SCAN puts the filled 5f levels of plutonium too high and the empty ones too low, so the real gap may be much wider than r²SCAN's, as it was by 1.5 to 2 eV in our tests of three dioxides.", "r²SCAN can choose the wrong magnetic order, or give one to a crystal that really has none."], "caution": "The crystal's structure or ground state is in some doubt; see the notes after the results.", "values": {"sites": {"Ba": {"Vzz_1e21_V_per_m2": -10.2, "asymmetry": 0.53, "isotope": "137Ba", "quadrupole_coupling_size_MHz": 58.0, "highest_NQR_line_MHz": 30.3}, "Pu": {"Vzz_1e21_V_per_m2": null}, "O1": {"Vzz_1e21_V_per_m2": 0.89, "asymmetry": 0.09, "isotope": "17O", "quadrupole_coupling_size_MHz": 0.552, "highest_NQR_line_MHz": 0.165}, "O2": {"Vzz_1e21_V_per_m2": 1.69, "asymmetry": 0.28, "isotope": "17O", "quadrupole_coupling_size_MHz": 1.04, "highest_NQR_line_MHz": 0.309}, "N": {"Vzz_1e21_V_per_m2": 2.43, "asymmetry": 0.62, "Vzz_axis": "along a (towards a neighbouring Pu)", "isotope": "14N", "quadrupole_coupling_size_MHz": 1.2, "highest_NQR_line_MHz": 1.09}}}, "structure": {"cell": {"a": 4.193, "b": 4.424, "c": 13.649}, "sites": [["Ba", "4i", 0, 0, 0.3523], ["Pu", "2a", 0, 0, 0], ["O", "2d", 0.5, 0, 0.5], ["O", "4i", 0, 0, 0.1614], ["N", "2b", 0, 0.5, 0.5]], "relaxed_in": "r²SCAN", "starting_structure": "a calculated one from the Alexandria database"}, "ground_state": {"method": "r²SCAN", "program": "dft", "energy_above_hull_meV_per_atom": 12, "magnetic_order": "antiferromagnetic"}, "notes_on_the_results": {"notes": ["In 10²¹ V/m², Vzz comes out as +43.2 (asymmetry 0.10) at Pu. That isn't given as a value, since the f shell may be partly filled, and this calculation can't be relied on for which of its orbitals are filled.", "By Löwdin's projections, N's p orbital along the axis of Vzz holds 1.18 electrons, and the two across it 1.36 each on average. These counts move charge from anions to cations, so they compare only between sites with like neighbours, and to about 0.03 electron. In our tests an imbalance of under 0.2 electron followed the gradient poorly.", "The remaining notes are on the crystal's structure and ground state.", "The ground state's moments on plutonium are the spins alone, without the orbital moments that spin–orbit coupling brings. The real moments on plutonium, and their order, may be quite different, or they may vanish."]}, "run_times": {"this_property": ["r²SCAN single point with electric field gradients (14 atoms, 144 k-points, spin-polarised): 1.9 min on 16 vCPUs (Intel Xeon).", "r²SCAN single point (14 atoms, 144 k-points, spin-polarised): 2.1 min on 16 vCPUs (Intel Xeon).", "Together these used 64 vCPU-minutes."]}}